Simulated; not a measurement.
{"formula": "BaSiN2", "space_group": "Cmce", "property": "point defect", "of": {"defect": "Si vacancy"}, "method": {"name": "HSE06 supercell at one k-point, with the atoms held where r²SCAN left them after a search in PBEsol, and corrected for its size", "program": "VASP 6.6.1, with our DFT code for the band gap and the permittivities, and pydefect 0.10.1 for the correction", "known_error": "This sort of defect wasn't checked systematically, but donors' levels deeper than 0.1 eV were 0.3 eV from measured ones on average, and anion vacancies' 0.5 eV."}, "notes": ["Charges from +4 to −4 were calculated, in a supercell of 64 atoms whose images lie 9.9 Å apart. There, at one mean-value k-point, away from Γ, VASP relaxed 73 defect structures with PBEsol, and then, with r²SCAN, the best at each charge that the defect held. A relaxation stops, often at its first step in the second functional, once it is predicted to gain under 4 meV more in the first or 8 meV in the second, and that gain is counted. One that runs out of steps may have up to 50 meV left. The size correction (after Kumagai and Oba) uses a static permittivity of 14.2 to 15.8 by axis.", "At a charge of −2 or above, the vacancy's holes can bond the anions around it in many ways. So further starting structures brought those anions together, or moved one towards the empty site. The most promising new structures, if any, were also relaxed in r²SCAN, and count where it finds them clearly lower. A still lower one isn't ruled out.", "The remaining notes are on the crystal's structure and ground state.", "The gap in r²SCAN is typically 20 to 30% too narrow, by our tests."], "caution": "Some of these results are doubtful; see the notes after them.", "structure": {"cell": {"a": 5.612, "b": 11.447, "c": 7.594}, "sites": [["Ba", "8f", 0, 0.1639, 0.0639], ["Si", "8f", 0, 0.0487, 0.6402], ["N", "8e", 0.25, 0.4045, 0.25], ["N", "8f", 0, 0.1012, 0.4201]], "relaxed_in": "r²SCAN", "starting_structure": "a measured one from the Crystallography Open Database"}, "values": {"host_band_gap_eV": 4.12, "stable_charges": null, "transition_levels": [{"charges": "+4/+3", "above_valence_band_eV": 0.59, "below_conduction_band_eV": 3.54}, {"charges": "+3/+1", "above_valence_band_eV": null, "below_conduction_band_eV": null}, {"charges": "+1/0", "above_valence_band_eV": 1.63, "below_conduction_band_eV": 2.49}, {"charges": "0/-3", "above_valence_band_eV": 1.81, "below_conduction_band_eV": 2.31}, {"charges": "-3/-4", "above_valence_band_eV": 2.14, "below_conduction_band_eV": 1.98}]}, "ground_state": {"method": "r²SCAN", "program": "our DFT code", "energy_above_hull_meV_per_atom": 0, "magnetic_order": "none"}, "notes_on_the_results": {"notes": ["VASP then ran HSE06 on nine of the defect's structures and on the perfect cell, with the atoms held. Those are the states that were stable in r²SCAN or might become so, and the hybrid hasn't tested any other charge. The valence-band top is the perfect cell's highest level, moved by r²SCAN's step from its k-point to the true top, and the gap of 4.1 eV is HSE06's by our DFT code.", "The study in r²SCAN has these doubts. The closed shell at a charge of +2 came out unstable beside a stable open one, from whose structure it wasn't started. So a lower form or spin of it may have been missed, and its energy and levels aren't settled. The hybrid ran only on its structures, so a level beside a charge of +2 isn't settled here either.", "As the Fermi level rises through the gap, the defect's charge seems to go from +4 to +3, then +1, then 0, then −3, then −4. (+4/+3) lies 0.59 eV above the valence-band top and 3.54 eV below the conduction-band bottom. (+3/+1) isn't settled, and came out 0.77 eV above the valence-band top and 3.35 eV below the conduction-band bottom. It takes more than one electron at once (negative U), and there the charge +2 lies 0.29 eV higher. (+1/0) lies 1.63 eV above the valence-band top and 2.49 eV below the conduction-band bottom. (0/−3) lies 1.81 eV above the valence-band top and 2.31 eV below the conduction-band bottom. It takes more than one electron at once (negative U), and there the charge −1 lies 0.00 eV higher and −2 lies 0.44 eV higher. (−3/−4) lies 2.14 eV above the valence-band top and 1.98 eV below the conduction-band bottom.", "Counting from the valence-band top, the study from r²SCAN's energies, in the same gap, has (+4/+3) at 0.55 eV; (+3/+1) at 0.75 eV; (+1/0) at 1.65 eV; (0/−3) at 1.73 eV; (−3/−4) at 2.25 eV. Not all of that study's levels are settled.", "At a charge of −4, one Ba atom nearby moves 1.2 Å towards the site, and then has 5 N at 2.48 to 2.89 Å. At a charge of −3, with one unpaired electron and 66% of the atoms' spin on one N, one Ba atom nearby moves 1.2 Å towards the site, and then has 5 N at 2.49 to 2.88 Å. At a charge of 0, one N atom nearby moves 2.9 Å, into the empty site, and then has 2 N at 1.34 Å. At a charge of +1, with one unpaired electron and 73% of the atoms' spin on one Si and three N, one N atom nearby moves 2.8 Å, into the empty site, and then has 2 N at 1.32 Å. At a charge of +3, with one unpaired electron and 75% of the atoms' spin on one Si and three N, one N atom nearby moves 2.4 Å, into the empty site, and then has 3 N at 1.32 to 1.38 Å.", "At a charge of +2, HSE06 leaves a force of 1.3 eV/Å, net of any in the perfect cell, on an atom of a localised state that misses being stable by 0.29 eV, so that state might gain up to some tenths of an eV by relaxing.", "At a charge of +3 it has in effect become N on Si's site beside a vacancy of N. No barrier to that change was calculated, so a plain vacancy may persist, with other levels. Only the nearest neighbours are listed, so longer bonds may be left out.", "HSE06 often makes so wide a gap too narrow, by a few tenths of an eV or, in the widest, by over 2 eV, so levels may lie further from one edge or both than is given, and one just inside the true gap may be missed."]}, "run_times": {"this_property": ["Our DFT code, r²SCAN single point (16 atoms, 45 k-points): 7 s on 4 vCPUs (AMD EPYC).", "Our DFT code, HSE06 single point with band energies (16 atoms, 32 k-points, bands at 4 k-points): 44 s on 16 vCPUs (AMD EPYC).", "Our DFT code, r²SCAN single point with band energies (16 atoms, 90 k-points, bands at 4 k-points): 12 s on 4 vCPUs (AMD EPYC).", "Our DFT code, r²SCAN DFPT Γ-point phonons, permittivity and Born charges with their ground state (16 atoms, 45 k-points, further k-points of its own for the field's response): 33 s on 16 vCPUs (AMD EPYC).", "pydefect, finite-size charge corrections, 85 runs: 2 to 4 s each on 4 vCPUs, summing to 3.2 min.", "Its runs, timed or not, include those on the perfect crystal, and the semilocal search for the defect's structures."]}}